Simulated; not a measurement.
{"formula": "C14H6AgN7O3", "space_group": "Cm", "property": "Seebeck coefficient against doping and temperature", "of": {"carriers": "electrons"}, "method": {"name": "Boltzmann equation at a constant relaxation time, on HSE06's bands with spin–orbit coupling, as our own script fitted them to its levels and r²SCAN's", "program": "The DFT code and BoltzTraP2 26.3.1", "known_error": "In our only tests with gaps over 1 eV in r²SCAN, on three oxides and TiCoSb, whose gaps reach 2.2 eV, it fell short of all 14 measured coefficients, typically by a third. Our checks add no k-points between the lines that a note describes, so a value can occasionally be off by several times what they show, above all where many bands cross near an edge, as in a supercell."}, "notes": ["Each mass is that of one parabolic band with as many electrons and the same conductivity or Seebeck coefficient.", "While one sign of carrier conducts, the coefficient depends on how the relaxation time changes with energy, and not on its length. The second set of values has scattering in proportion to the density of states, which in doped crystals missed measurements by more, nearly always falling short, and sometimes had the wrong sign.", "The highest power factor is sought among the dopings of 10¹⁷ to 10²¹ per cm³ that give the coefficient the carriers' own sign, and leave the Fermi level within 0.5 eV of the gap.", "Doping only moves the Fermi level in the static crystal's bands, which is crude at 10²¹ per cm³. Phonon drag and polarons are left out, and whether the crystal can be so doped or so heated isn't calculated.", "The remaining notes are on the crystal's structure and ground state.", "r²SCAN+rVV10 puts Cu's and Ag's filled d levels too high, so such a compound's gap is typically 0.6 to 1.1 eV too narrow, and can close."], "caution": "Some of these results are doubtful; see the notes after them.", "values": {"net_doping_per_cm3": [1e+18, 1e+19, 1e+20, 1e+21], "seebeck_coefficient_microvolt_per_K": {"300 K": [-694, -496, -299, -114], "600 K": [-753, -554, -356, -157], "900 K": [-774, -576, -377, -175]}, "seebeck_coefficient_with_scattering_by_density_of_states_microvolt_per_K": {"300 K": [-662, -464, -269, -98], "600 K": [-735, -536, -339, -145], "900 K": [-763, -564, -366, -166]}, "seebeck_coefficient_by_axis_microvolt_per_K": {"best conducting": {"300 K": [-696, -498, -301, -114], "600 K": [-754, -556, -357, -158], "900 K": [-776, -577, -378, -176]}, "second": {"300 K": [-709, -511, -314, -121], "600 K": [-758, -559, -360, -157], "900 K": [-773, -575, -376, -171]}, "third": {"300 K": [-638, -439, -242, -61], "600 K": [-708, -510, -312, -124], "900 K": [-748, -550, -352, -157]}}, "conductivity_over_relaxation_time_1e18_per_ohm_m_s": {"300 K": [0.0077, 0.077, 0.76, 6.9], "600 K": [0.0064, 0.064, 0.63, 5.8], "900 K": [0.0053, 0.053, 0.52, 4.8]}, "conductivity_over_relaxation_time_by_axis_1e18_per_ohm_m_s": {"best conducting": {"300 K": [0.018, 0.18, 1.8, 16], "600 K": [0.015, 0.15, 1.5, 14], "900 K": [0.012, 0.12, 1.2, 11]}, "second": {"300 K": [0.0037, 0.037, 0.37, 3.6], "600 K": [0.0033, 0.033, 0.33, 3.1], "900 K": [0.0028, 0.028, 0.28, 2.5]}, "third": {"300 K": [0.0015, 0.015, 0.14, 0.81], "600 K": [0.00084, 0.0083, 0.081, 0.6], "900 K": [0.00059, 0.0059, 0.057, 0.48]}}, "fermi_level_above_the_conduction_band_bottom_eV": {"300 K": [-0.15, -0.09, -0.03, 0.06], "600 K": [-0.35, -0.23, -0.11, 0.03], "900 K": [-0.57, -0.39, -0.21, -0.01]}, "conductivity_mass_in_electron_masses": {"300 K": [3.7, 3.7, 3.7, 4.1], "600 K": [4.4, 4.4, 4.4, 4.8], "900 K": [5.3, 5.3, 5.4, 5.9]}, "seebeck_mass_in_electron_masses": {"300 K": [4.7, 4.7, 4.7, 4.2], "600 K": [3.7, 3.7, 3.7, 3.3], "900 K": [2.9, 2.9, 2.9, 2.6]}, "highest_power_factor_over_relaxation_time_1e10_W_per_m_K2_s": {"300 K": 10, "600 K": 15, "900 K": 15}, "doping_at_that_power_factor_per_cm3": {"300 K": 5e+20, "600 K": 7e+20, "900 K": 8e+20}, "seebeck_coefficient_at_that_power_factor_microvolt_per_K": {"300 K": -167, "600 K": -187, "900 K": -196}, "gap_of_these_bands_eV": 2.79}, "structure": {"cell": {"a": 7.266, "b": 24.226, "c": 5.238, "beta": 127.97}, "sites": [["Ag", "2a", 0.0185, 0, -0.0064], ["C", "4b", 0.0738, 0.1332, 0.6263], ["C", "4b", 0.1106, 0.0889, 0.4927], ["C", "4b", 0.2311, 0.1426, 0.9651], ["C", "4b", 0.2347, 0.3433, 0.0882], ["C", "4b", 0.2828, 0.3892, 0.9803], ["C", "4b", 0.3379, 0.2865, 0.5468], ["C", "4b", 0.3812, 0.3319, 0.4183], ["O", "2a", 0.3621, 0, 0.0304], ["O", "2a", 0.5057, 0, 0.5379], ["O", "2a", 0.7374, 0, 0.4057], ["N", "2a", 0.5358, 0, 0.3277], ["N", "4b", 0.3043, 0.2507, 0.659], ["N", "4b", 0.3605, 0.1495, 0.2419], ["N", "4b", 0.4667, 0.4221, 0.1768], ["H", "4b", 0.0866, 0.3172, 0.919], ["H", "4b", 0.1692, 0.3998, 0.7254], ["H", "4b", 0.2589, 0.0616, 0.6458]], "relaxed_in": "r²SCAN+rVV10", "starting_structure": "a measured one from the Crystallography Open Database"}, "ground_state": {"method": "r²SCAN+rVV10", "program": "dft", "energy_above_hull_meV_per_atom": 475, "magnetic_order": "none"}, "notes_on_the_results": {"notes": ["The bands are r²SCAN's, corrected by a fit to HSE06's own levels at 37 k-points. Near the edges the fit misses a point that is left out of it by about 2 meV, on average.", "The bands have a gap of 2.79 eV, against a gap of 1.56 eV in r²SCAN with spin–orbit coupling.", "The sums count the calculated bands' states within 1.2 eV of the band edges, with BoltzTraP2's limit on the Fermi function's argument (fd._FD_XMAX) set to 60. For the second set, our script finds the mean squared velocity at each energy in bins of 0.005 meV, on up to eight randomly shifted k-meshes.", "BoltzTraP2 interpolated the bands from 658 k-points that symmetry leaves distinct, and misses further points near the edges by about 1 meV. The crystal's lattice planes lie up to 12.1 Å apart, so each k-point near a band edge was put on a line of 16 across the zone, at right angles to those planes. As a check, the sums were repeated with lines of half as many, and with a Fourier series that is smoother from one line to the next, each time with other random shifts. That changes the given tables of Seebeck coefficients and conductivities by 3% or less, with a coefficient's size taken as at least 86 μV/K and at most 500.", "The values without an axis are for grains of all orientations side by side. In so low a symmetry the axes are the conductivity's principal ones, which are found anew at each doping and temperature. It can conduct under 5% as well along the third as it does at best, so the coefficient there is of little use.", "The remaining notes are on the crystal's structure and ground state.", "Its volume ends 5% smaller than in the measured structure from which it began. The calculation leaves out thermal and zero-point expansion."]}, "run_times": {"this_property": ["r²SCAN single point (31 atoms, 30 k-points): 28 s on 4 vCPUs (AMD EPYC).", "r²SCAN single point (31 atoms, 112 k-points): 20 s on 16 vCPUs (AMD EPYC).", "r²SCAN single point with band energies, 3 runs (31 atoms, 30 k-points): from 11 s (bands at 17 k-points) to 21 s (bands at 93 k-points) on 16 vCPUs (AMD EPYC), summing to 52 s.", "r²SCAN+SOC single point with band energies, 4 runs (31 atoms, 30 k-points): from 26 s (bands at 7 k-points) to 84 s (bands at 83 k-points) on 16 vCPUs (AMD EPYC), summing to 3.5 min.", "Gaussian-process model of a hybrid's correction to the bands, 3 runs: 1 to 2 s each on 4 vCPUs (Intel Xeon), summing to 5 s.", "HSE06+SOC single point with band energies, 2 runs (31 atoms, 12 k-points, light settings): 4.0 min (bands at 12 k-points) and 5.0 min (bands at 18 k-points) on 16 vCPUs (AMD EPYC).", "r²SCAN+SOC single point with band energies, 5 runs (31 atoms, 30 k-points): from 91 s (bands at 101 k-points) to 4.7 min (bands at 100 k-points) on 16 vCPUs (Intel Xeon), summing to 16 min.", "BoltzTraP2, band interpolation and Boltzmann transport, 3 runs (31 atoms, 16 bands): from 34 s (366 irreducible k-points) to 54 s (658 irreducible k-points) on 4 vCPUs (Intel Xeon), summing to 2.3 min.", "Together these used 8.1 vCPU-hours."]}}